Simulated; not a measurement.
{"formula": "YbMnGe", "space_group": "P-62m", "property": "Bader charges", "method": {"name": "r²SCAN, with Bader's analysis of the density", "program": "our DFT code", "known_error": "In our tests on over 100 crystals, our DFT code's and VASP's mean charges of an element differed by 0.01 e in the median, and by about 0.3 e at most, in perchlorates, where our DFT code's match a calculation with all the electrons."}, "notes": ["Sites are numbered by element in the order of the structure's list, and are given only where an element's atoms differ by 0.05 e or more.", "A Bader charge is not an oxidation state: in a salt it's usually smaller, and in an alloy it also counts how the atoms share the space.", "Our own script averages the atoms' charges, and gives any maximum of the density on a bond between two like atoms of a non-metal or metalloid to those atoms.", "Electrons between the atoms, as in an electride, count as an atom's unless the density has a maximum there.", "The values leave out spin–orbit coupling.", "The remaining notes are on the crystal's structure and ground state.", "A real form can lie above another if it is made at high pressure or temperature. DFT can also misrank two forms, as r²SCAN puts rutile above anatase, and hcp Co above bcc.", "r²SCAN binds trivalent Yb too weakly, by about 0.6 eV for each Yb atom beyond its usual error, and divalent YbCl₂ by 0.4, in our tests against measurement. It also puts Yb's filled 4f levels too high, which narrows the gap of a compound of divalent Yb or closes it.", "r²SCAN can give a metal moments that are too large, or that the real one lacks, and can choose the wrong order.", "r²SCAN's large moments on Mn made several metals' volumes over 5% too large in our tests."], "caution": "The crystal's structure or ground state is in some doubt; see the notes after the results.", "structure": {"cell": {"a": 6.968, "c": 4.261}, "sites": [["Yb", "3f", 0.4233, 0, 0], ["Mn", "3g", 0.7636, 0, 0.5], ["Ge", "1a", 0, 0, 0], ["Ge", "2d", "1/3", "2/3", 0.5]], "relaxed_in": "r²SCAN", "starting_structure": "a measured one from the Crystallography Open Database"}, "values": {"mean_charges_e": {"Yb": 1.35, "Mn": 0.3, "Ge": -1.65}, "charges_of_unlike_sites_e": {"Ge1": -1.52, "Ge2": -1.71}, "mean_basin_volumes_Å3": {"Yb": 16.4, "Mn": 16.5, "Ge": 26.8}}, "ground_state": {"method": "r²SCAN", "program": "our DFT code", "energy_above_hull_meV_per_atom": 17, "magnetic_order": "antiferromagnetic", "kind_of_order_is_decided_in_this_method": false}, "notes_on_the_results": {"notes": ["The remaining notes are on the crystal's structure and ground state.", "The crystal lies 17 meV per atom above another structure of this formula, a measured one (COD 1531477) in space group Pnma.", "The magnetic order is undecided, since the lowest states are too close to rank with confidence.", "In its magnetic order, a distortion strains the crystal by up to 0.4% and shifts atoms by up to 0.02 Å, which is averaged out in the structure that is given.", "Spin–orbit coupling takes the ground state's density of states at the Fermi level from 1.06 to 2.37 per eV per atom. So large a change may come from a sharp peak, and is then unreliable."]}, "run_times": {"this_property": ["Our DFT code, r²SCAN single point with Bader charges, with its SCF unconverged (18 atoms, 288 k-points, spin-polarised): 8.6 min on 16 vCPUs (AMD EPYC).", "Our DFT code, r²SCAN single point with Bader charges (18 atoms, 288 k-points, spin-polarised): 21 min on 32 vCPUs (AMD EPYC).", "Together these used 13 vCPU-hours."]}}